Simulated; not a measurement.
{"formula": "BaZnCr2O8", "space_group": "R-3", "property": "orbital make-up of the electronic states", "method": {"name": "r²SCAN, with Löwdin's projections of the states", "program": "our DFT code", "known_error": "In our tests on 61 crystals, our DFT code and VASP agreed within 0.05 eV on a centre and 1 point on a share nine times in ten, but another choice of orbitals often changes a share by 10 to 60% of itself, and typically moves a centre by 0.1 eV, or by 0.3 for an early metal's d and 0.7 for a metal's p."}, "notes": ["Our DFT code projects the states on free atoms' orbitals, made orthogonal by Löwdin's method, and our own script averages over energy, so counts and shares are approximate.", "A shell's centre is the mean energy of the middle 80% of its filled states, over all its element's atoms, and its marks are the means around their 10% and 90% points. Its count includes its share of the bonds, so a formally empty shell has one too.", "What a shell has below the lowest energy that is counted, as in the 2s bands of N, O and F, is left out, so its count can be short.", "In our tests against measurement (in arXiv:1505.05245 and arXiv:2007.11150), r²SCAN put the d states of Zn and Cd 1.6 to 3.2 eV too high.", "Energies are from the valence-band top, and states are counted down to −12 eV, or −17 for Ba 5p and Zn 3d. A shell may have gaps between its marks, so its centre is a mean and needn't be a level. Weight in a distant band can pull a mark far out, and the centre too.", "The shares of the highest filled and the lowest empty state are means over any states that are degenerate with them. Those within 0.3 eV can differ, since a flatter band nearby can outweigh that state.", "The rest of the states lies in shells that aren't named, such as most elements' outer s, or in no orbital, as between the atoms. Most metals' empty p shells aren't projected on, so their neighbours' counts and shares take in part of that weight.", "The empty d shell of Ba is projected on for the shares, and not for the counts.", "The d shell of Ba is wide enough to take in part of the neighbours' states, so its weight in the filled states can be too high.", "These states are calculated without spin–orbit coupling, which would split Ba 5p.", "The remaining notes are on the crystal's structure and ground state.", "In a chromate or an alkali metal's vanadate, the gap in r²SCAN can be too wide, as four were by 15 to 23% in our tests."], "values": {"filled_shells": {"Ba 5p": {"electrons_per_atom": 5.9, "centre_eV": -10.36, "lower_mark_eV": -10.5, "upper_mark_eV": -9.7}, "Zn 3d": {"electrons_per_atom": 9.9, "centre_eV": -3.91, "lower_mark_eV": -4.9, "upper_mark_eV": -1.7}, "Cr 3d": {"electrons_per_atom": 3.9, "centre_eV": -3.63, "lower_mark_eV": -4.8, "upper_mark_eV": -2.3}, "O 2p": {"electrons_per_atom": 4.8, "centre_eV": -2.15, "lower_mark_eV": -4.5, "upper_mark_eV": -0.4}}, "shares_within_0.3_eV_of_the_valence_band_top_percent": {"O 2p": 87, "Zn 3d": 10, "Cr 3d": 1, "the rest": 2}, "shares_within_0.3_eV_of_the_conduction_band_bottom_percent": {"Cr 3d": 55, "O 2p": 37, "Ba 5d": 2, "the rest": 6}, "shares_of_the_highest_filled_state_percent": {"O 2p": 88, "Zn 3d": 10, "the rest": 1}, "shares_of_the_lowest_empty_state_percent": {"Cr 3d": 56, "O 2p": 34, "Ba 5d": 1, "the rest": 10}}, "structure": {"cell": {"a": 5.033, "c": 21.864}, "sites": [["Ba", "3a", 0, 0, 0], ["Zn", "3b", 0, 0, 0.5], ["Cr", "6c", 0, 0, 0.2437], ["O", "6c", 0, 0, 0.3188], ["O", "18f", 0.0143, 0.3613, 0.8889]], "relaxed_in": "r²SCAN", "starting_structure": "a calculated one from the Alexandria database"}, "ground_state": {"method": "r²SCAN", "program": "our DFT code", "energy_above_hull_meV_per_atom": 29, "magnetic_order": "none"}, "notes_on_the_results": {"notes": ["The highest energy at which Ba 5p holds most of the states is −10.17 eV, and the next band begins 4.95 eV above that."]}, "run_times": {"this_property": ["Our DFT code, r²SCAN single point with density of states, 2 runs (12 atoms, 6×6×6 k-mesh, 13×13×13 k-mesh for the density of states): 19 to 20 s each on 16 vCPUs (AMD EPYC).", "Of these, the runs added for the analysis of the shells (methods run: r²SCAN) used 5.1 vCPU-minutes.", "Of these, the runs added for the analysis of the band edges (methods run: r²SCAN) used 5.3 vCPU-minutes.", "A calculation may also rest on runs that weren't added for it."]}}